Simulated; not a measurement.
{"formula": "BaCdP2O7", "space_group": "P-1", "property": "Seebeck coefficient against doping and temperature", "of": {"carriers": "holes"}, "method": {"name": "Boltzmann equation at a constant relaxation time, on HSE06's bands with spin–orbit coupling, as our own script fitted them to its levels and r²SCAN's", "program": "The DFT code and BoltzTraP2 26.3.1", "known_error": "In our only tests with gaps over 1 eV in r²SCAN, on three oxides and TiCoSb, whose gaps reach 2.2 eV, it fell short of all 14 measured coefficients, typically by a third."}, "notes": ["BoltzTraP2 interpolated the bands from 222 k-points that symmetry leaves distinct, and misses further points near the edges by about 2 meV.", "Each mass is that of one parabolic band with as many holes and the same conductivity or Seebeck coefficient.", "The values without an axis are for grains of all orientations side by side. In so low a symmetry the axes are the conductivity's principal ones, which are found anew at each doping and temperature.", "While one sign of carrier conducts, the coefficient depends on how the relaxation time changes with energy, and not on its length. The second set of values has scattering in proportion to the density of states, which in doped crystals missed measurements by more, nearly always falling short, and sometimes had the wrong sign.", "Doping only moves the Fermi level in the static crystal's bands, which is crude at 10²¹ per cm³. Phonon drag and polarons are left out, and whether the crystal can be so doped or so heated isn't calculated.", "The remaining notes are on the crystal's structure and ground state.", "The gap in r²SCAN is typically 20 to 30% too narrow, by our tests."], "caution": "Some of these results are doubtful; see the notes after them.", "structure": {"cell": {"a": 5.667, "b": 7.049, "c": 7.655, "alpha": 78.61, "beta": 89.62, "gamma": 86.54}, "sites": [["Ba", "2i", 0.2352, 0.2356, 0.4365], ["Cd", "2i", 0.2116, 0.3471, 0.9008], ["P", "2i", 0.2797, 0.8337, 0.9052], ["P", "2i", 0.2811, 0.7315, 0.2991], ["O", "2i", 0.0657, 0.6082, 0.3141], ["O", "2i", 0.0893, 0.689, 0.892], ["O", "2i", 0.2308, 0.0313, 0.7904], ["O", "2i", 0.2674, 0.8735, 0.1068], ["O", "2i", 0.2739, 0.8584, 0.4371], ["O", "2i", 0.4755, 0.26, 0.1183], ["O", "2i", 0.4913, 0.3972, 0.6906]], "relaxed_in": "r²SCAN", "starting_structure": "a measured one from the Crystallography Open Database"}, "values": {"net_doping_per_cm3": [1e+18, 1e+19, 1e+20, 1e+21], "seebeck_coefficient_microvolt_per_K": {"300 K": [735, 536, 338, 147], "600 K": [799, 600, 402, 205], "900 K": [836, 638, 439, 242]}, "seebeck_coefficient_with_scattering_by_density_of_states_microvolt_per_K": {"300 K": [696, 498, 300, 108], "600 K": [774, 576, 378, 185], "900 K": [824, 626, 428, 234]}, "seebeck_coefficient_by_axis_microvolt_per_K": {"best conducting": {"300 K": [716, 517, 319, 127], "600 K": [786, 588, 390, 196], "900 K": [836, 638, 440, 245]}, "second": {"300 K": [776, 577, 379, 181], "600 K": [817, 618, 420, 217], "900 K": [834, 635, 437, 236]}, "third": {"300 K": [729, 530, 334, 149], "600 K": [798, 599, 401, 205], "900 K": [852, 654, 456, 262]}}, "conductivity_over_relaxation_time_1e18_per_ohm_m_s": {"300 K": [0.004, 0.039, 0.39, 3.3], "600 K": [0.0025, 0.025, 0.25, 2.3], "900 K": [0.0018, 0.018, 0.18, 1.7]}, "conductivity_over_relaxation_time_by_axis_1e18_per_ohm_m_s": {"best conducting": {"300 K": [0.0076, 0.075, 0.74, 5.9], "600 K": [0.0041, 0.041, 0.41, 3.6], "900 K": [0.003, 0.03, 0.29, 2.7]}, "second": {"300 K": [0.0036, 0.036, 0.36, 3.6], "600 K": [0.0029, 0.029, 0.29, 2.8], "900 K": [0.0023, 0.023, 0.22, 2.1]}, "third": {"300 K": [0.0007, 0.007, 0.068, 0.57], "600 K": [0.00043, 0.0043, 0.042, 0.38], "900 K": [0.00033, 0.0033, 0.032, 0.3]}}, "fermi_level_below_the_valence_band_top_eV": {"300 K": [-0.17, -0.11, -0.05, 0.02], "600 K": [-0.39, -0.27, -0.15, -0.03], "900 K": [-0.63, -0.45, -0.27, -0.09]}, "conductivity_mass_in_electron_masses": {"300 K": [7.1, 7.1, 7.2, 8.4], "600 K": [11, 11, 11, 13], "900 K": [15, 15, 15, 16]}, "seebeck_mass_in_electron_masses": {"300 K": [6.5, 6.5, 6.4, 5.9], "600 K": [5.3, 5.3, 5.3, 5.0], "900 K": [4.7, 4.7, 4.7, 4.6]}, "highest_power_factor_over_relaxation_time_1e10_W_per_m_K2_s": {"300 K": 7.6, "600 K": 9.5, "900 K": 10}, "doping_at_that_power_factor_per_cm3": {"300 K": 7e+20, "600 K": 1e+21, "900 K": 1e+21}, "seebeck_coefficient_at_that_power_factor_microvolt_per_K": {"300 K": 181, "600 K": 205, "900 K": 242}, "gap_of_these_bands_eV": 5.7}, "ground_state": {"method": "r²SCAN", "program": "dft", "energy_above_hull_meV_per_atom": 0, "magnetic_order": "none"}, "notes_on_the_results": {"notes": ["The holes are so heavy that they may hop rather than move in bands, which the calculation assumes.", "The bands are r²SCAN's, corrected by a fit to HSE06's own levels at 40 k-points. Near the edges the fit misses a point that is left out of it by about 1 meV, on average.", "The bands have a gap of 5.70 eV, against a gap of 4.54 eV in r²SCAN with spin–orbit coupling.", "Within 0.3 eV of their top, the valence bands have maxima at the zone-boundary point k = (0, 0.5, 0) (one valley), at the zone-boundary point k = (0, 0.5, 0) (one valley, 0.07 eV lower) and at the zone-boundary point k = (0, 0, 0.5) (one valley, 0.21 eV lower). Here k is in the reciprocal axes of the conventional cell. Valleys with a barrier of under 15 meV between them count as one.", "The highest power factor is sought among the dopings of 10¹⁷ to 10²¹ per cm³ that give the coefficient the carriers' own sign, and leave the Fermi level within 0.5 eV of the gap. At 600 and 900 K it is still rising at one of those limits."]}, "run_times": {"this_property": ["r²SCAN+SOC single point with band energies, 6 runs (22 atoms, 36 k-points): from 19 s (bands at 4 k-points) to 1.7 min (bands at 71 k-points) on 16 vCPUs, summing to 4.3 min.", "Gaussian-process model of a hybrid's correction to the bands, 3 runs: 2 s each on 4 vCPUs (Intel Xeon), summing to 6 s.", "HSE06+SOC single point with band energies, 3 runs (22 atoms, 18 k-points, light settings): from 70 s (bands at 9 k-points) to 87 s (bands at 12 k-points) on 32 vCPUs (AMD EPYC), summing to 3.8 min.", "BoltzTraP2, band interpolation and Boltzmann transport (22 atoms, 13 bands, 222 irreducible k-points): 7 s on 4 vCPUs (Intel Xeon).", "BoltzTraP2, band interpolation and search for valleys (22 atoms, 13 bands, 222 irreducible k-points): 3 s on 4 vCPUs (Intel Xeon).", "Together these used 3.2 vCPU-hours."]}}